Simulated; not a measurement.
{"formula": "Ti4CAs2N", "space_group": "P-3m1", "property": "Bader charges", "method": {"name": "r²SCAN, with Bader's analysis of the density", "program": "our DFT code", "known_error": "In our tests on over 100 crystals, our DFT code's and VASP's mean charges of an element differed by 0.01 e in the median, and by about 0.3 e at most, in perchlorates, where our DFT code's match a calculation with all the electrons."}, "notes": ["A Bader charge is not an oxidation state: in a salt it's usually smaller, and in an alloy it also counts how the atoms share the space.", "Our own script averages the atoms' charges, and gives any maximum of the density on a bond between two like atoms of a non-metal or metalloid to those atoms.", "Electrons between the atoms, as in an electride, count as an atom's unless the density has a maximum there."], "structure": {"cell": {"a": 3.201, "c": 11.757}, "sites": [["Ti", "2d", "1/3", "2/3", 0.0964], ["Ti", "2d", "1/3", "2/3", 0.408], ["C", "1a", 0, 0, 0], ["As", "2d", "1/3", "2/3", 0.7469], ["N", "1b", 0, 0, 0.5]], "relaxed_in": "r²SCAN", "starting_structure": "a calculated one, made by putting other elements into a structure from the Materials Project or the Crystallography Open Database and relaxing it with the learned potential PET-OMat"}, "values": {"mean_charges_e": {"Ti": 1.59, "C": -2.02, "As": -1.22, "N": -1.89}, "mean_basin_volumes_Å3": {"Ti": 9.0, "C": 13.8, "As": 21.1, "N": 12.3}}, "ground_state": {"method": "r²SCAN", "program": "our DFT code", "energy_above_hull_meV_per_atom": 60, "magnetic_order": "none"}, "run_times": {"this_property": ["Our DFT code, r²SCAN single point with Bader charges (8 atoms, 972 k-points): 19 s on 4 vCPUs (AMD EPYC)."]}}